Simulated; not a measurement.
{"series": "exchange with a surface group, as the strain changes (reaction: H₂(g) + Cl* → H* + HCl(g); crystal: Si; face: (001)-2×1; cover of the other sites: Cl; at a surface Si atom)", "what_changes": "the strain", "about": "These values are gathered from the members' own records, and the series may have further members that aren't given here. A pair of members is compared in the methods that have both. The methods disagree on it if two put it in opposite orders, each by more than any stated margin, and it's otherwise too close to tell if one is within that margin. Signs are counted likewise. A percentage is null where the mean size is within the margin. Agreement between methods doesn't show that they're right.", "quantities": [{"quantity": "the barrier from the lowest earlier minimum on the surface to the saddle, in eV", "methods_and_checks": ["Plane-wave PAW DFT on slabs in the DFT code, with no zero-point terms. A learned potential proposed the structures, r²SCAN+rVV10 converged them, and any other method is a single point on those. This sort of step hasn't been checked against measurements. Where 17 of our saddles' energies from the gas were set against experiments, mostly for small molecules on silicon and metals, r²SCAN+rVV10 was off by 0.38 eV on average (70% of their mean size), and too low in 16. On the same structures the error was 0.30 eV (55%) in rev-vdW-DF2, 0.28 eV (51%) in RPBE. RPBE has no dispersion term, so can put a state that dispersion binds, as it does a large adsorbed molecule, far too high. The methods' agreement is therefore also counted without it. A value “on a cluster” is a hybrid's on the slab, corrected to the named method on a cluster that is cut from it, and so isn't independent of that hybrid's."], "members": [{"member": "strained by −3.0% in its plane", "r²SCAN+rVV10": 2.1, "CCSD(T) on a cluster": 2.43, "HSE06-D3(BJ)": 2.15, "rev-vdW-DF2": 2.04, "RPBE": 2.18, "ωB97M-V": 2.37}, {"member": "strained by −1.5% in its plane", "r²SCAN+rVV10": 2.05, "CCSD(T) on a cluster": 2.24, "HSE06-D3(BJ)": 2.05, "rev-vdW-DF2": 2.0, "RPBE": 2.39, "ωB97M-V": 2.16}, {"member": "none", "r²SCAN+rVV10": 1.99, "CCSD(T) on a cluster": 2.16, "HSE06-D3(BJ)": 1.99, "rev-vdW-DF2": 1.94, "RPBE": 2.33, "ωB97M-V": 2.08}, {"member": "strained by +1.5% in its plane", "r²SCAN+rVV10": 1.92, "CCSD(T) on a cluster": 2.1, "HSE06-D3(BJ)": 1.93, "rev-vdW-DF2": 1.88, "RPBE": 2.27, "ωB97M-V": 2.01}, {"member": "strained by +3.0% in its plane", "r²SCAN+rVV10": 1.87, "CCSD(T) on a cluster": 2.04, "HSE06-D3(BJ)": 1.87, "rev-vdW-DF2": 1.82, "RPBE": 2.2, "ωB97M-V": 1.96}], "agreement": {"margin": 0.03, "all methods but CCSD(T) on a cluster and RPBE": {"on_each_member's_sign": {"agree": 5, "disagree": 0}, "on_each_pair's_order": {"agree": 10, "disagree": 0}}, "all methods": {"on_each_member's_sign": {"agree": 5, "disagree": 0}, "on_each_pair's_order": {"agree": 6, "disagree": 3, "too_close_to_tell": 1}}, "HSE06-D3(BJ) against r²SCAN+rVV10": {"on_each_member's_sign": {"agree": 5, "disagree": 0}, "on_each_pair's_order": {"agree": 10, "disagree": 0}, "mean_difference": 0.012, "mean_absolute_difference_as_percent_of_the_mean_size": 0.6, "mean_absolute_difference_in_changes_between_members_as_percent_of_their_mean_size": 18.6}, "rev-vdW-DF2 against r²SCAN+rVV10": {"on_each_member's_sign": {"agree": 5, "disagree": 0}, "on_each_pair's_order": {"agree": 10, "disagree": 0}, "mean_difference": -0.05, "mean_absolute_difference_as_percent_of_the_mean_size": 2.5, "mean_absolute_difference_in_changes_between_members_as_percent_of_their_mean_size": 6.8}, "ωB97M-V against r²SCAN+rVV10": {"on_each_member's_sign": {"agree": 5, "disagree": 0}, "on_each_pair's_order": {"agree": 10, "disagree": 0}, "mean_difference": 0.13, "mean_absolute_difference_as_percent_of_the_mean_size": 6.5, "mean_absolute_difference_in_changes_between_members_as_percent_of_their_mean_size": 64.4}, "CCSD(T) on a cluster against r²SCAN+rVV10": {"on_each_member's_sign": {"agree": 5, "disagree": 0}, "on_each_pair's_order": {"agree": 10, "disagree": 0}, "mean_difference": 0.208, "mean_absolute_difference_as_percent_of_the_mean_size": 10.5, "mean_absolute_difference_in_changes_between_members_as_percent_of_their_mean_size": 57.6}, "RPBE against r²SCAN+rVV10": {"on_each_member's_sign": {"agree": 5, "disagree": 0}, "on_each_pair's_order": {"agree": 6, "disagree": 3, "too_close_to_tell": 1}, "mean_difference": 0.288, "mean_absolute_difference_as_percent_of_the_mean_size": 14.5, "mean_absolute_difference_in_changes_between_members_as_percent_of_their_mean_size": 93.2}}}, {"quantity": "the largest rise on the whole way from the reactants to the products, any desorption included, in eV", "methods_and_checks": ["Plane-wave PAW DFT on slabs in the DFT code, with no zero-point terms. A learned potential proposed the structures, r²SCAN+rVV10 converged them, and any other method is a single point on those. This sort of step hasn't been checked against measurements. Where 17 of our saddles' energies from the gas were set against experiments, mostly for small molecules on silicon and metals, r²SCAN+rVV10 was off by 0.38 eV on average (70% of their mean size), and too low in 16. On the same structures the error was 0.30 eV (55%) in rev-vdW-DF2, 0.28 eV (51%) in RPBE. RPBE has no dispersion term, so can put a state that dispersion binds, as it does a large adsorbed molecule, far too high. The methods' agreement is therefore also counted without it. A value “on a cluster” is a hybrid's on the slab, corrected to the named method on a cluster that is cut from it, and so isn't independent of that hybrid's."], "members": [{"member": "strained by −3.0% in its plane", "r²SCAN+rVV10": 2.1, "CCSD(T) on a cluster": 2.43, "HSE06-D3(BJ)": 2.15, "rev-vdW-DF2": 2.04, "RPBE": 2.18, "ωB97M-V": 2.37}, {"member": "strained by −1.5% in its plane", "r²SCAN+rVV10": 2.05, "CCSD(T) on a cluster": 2.24, "HSE06-D3(BJ)": 2.05, "rev-vdW-DF2": 2.0, "RPBE": 2.39, "ωB97M-V": 2.16}, {"member": "none", "r²SCAN+rVV10": 1.99, "CCSD(T) on a cluster": 2.16, "HSE06-D3(BJ)": 1.99, "rev-vdW-DF2": 1.94, "RPBE": 2.33, "ωB97M-V": 2.08}, {"member": "strained by +1.5% in its plane", "r²SCAN+rVV10": 1.92, "CCSD(T) on a cluster": 2.1, "HSE06-D3(BJ)": 1.93, "rev-vdW-DF2": 1.88, "RPBE": 2.27, "ωB97M-V": 2.01}, {"member": "strained by +3.0% in its plane", "r²SCAN+rVV10": 1.87, "CCSD(T) on a cluster": 2.04, "HSE06-D3(BJ)": 1.87, "rev-vdW-DF2": 1.82, "RPBE": 2.2, "ωB97M-V": 1.96}], "agreement": {"margin": 0.03, "all methods but CCSD(T) on a cluster and RPBE": {"on_each_member's_sign": {"agree": 5, "disagree": 0}, "on_each_pair's_order": {"agree": 10, "disagree": 0}}, "all methods": {"on_each_member's_sign": {"agree": 5, "disagree": 0}, "on_each_pair's_order": {"agree": 6, "disagree": 3, "too_close_to_tell": 1}}, "HSE06-D3(BJ) against r²SCAN+rVV10": {"on_each_member's_sign": {"agree": 5, "disagree": 0}, "on_each_pair's_order": {"agree": 10, "disagree": 0}, "mean_difference": 0.012, "mean_absolute_difference_as_percent_of_the_mean_size": 0.6, "mean_absolute_difference_in_changes_between_members_as_percent_of_their_mean_size": 18.6}, "rev-vdW-DF2 against r²SCAN+rVV10": {"on_each_member's_sign": {"agree": 5, "disagree": 0}, "on_each_pair's_order": {"agree": 10, "disagree": 0}, "mean_difference": -0.05, "mean_absolute_difference_as_percent_of_the_mean_size": 2.5, "mean_absolute_difference_in_changes_between_members_as_percent_of_their_mean_size": 6.8}, "ωB97M-V against r²SCAN+rVV10": {"on_each_member's_sign": {"agree": 5, "disagree": 0}, "on_each_pair's_order": {"agree": 10, "disagree": 0}, "mean_difference": 0.13, "mean_absolute_difference_as_percent_of_the_mean_size": 6.5, "mean_absolute_difference_in_changes_between_members_as_percent_of_their_mean_size": 64.4}, "CCSD(T) on a cluster against r²SCAN+rVV10": {"on_each_member's_sign": {"agree": 5, "disagree": 0}, "on_each_pair's_order": {"agree": 10, "disagree": 0}, "mean_difference": 0.208, "mean_absolute_difference_as_percent_of_the_mean_size": 10.5, "mean_absolute_difference_in_changes_between_members_as_percent_of_their_mean_size": 57.6}, "RPBE against r²SCAN+rVV10": {"on_each_member's_sign": {"agree": 5, "disagree": 0}, "on_each_pair's_order": {"agree": 6, "disagree": 3, "too_close_to_tell": 1}, "mean_difference": 0.288, "mean_absolute_difference_as_percent_of_the_mean_size": 14.5, "mean_absolute_difference_in_changes_between_members_as_percent_of_their_mean_size": 93.2}}}, {"quantity": "the saddle's energy from the gas, in eV", "methods_and_checks": ["Plane-wave PAW DFT on slabs in the DFT code, with no zero-point terms. A learned potential proposed the structures, r²SCAN+rVV10 converged them, and any other method is a single point on those. This sort of step hasn't been checked against measurements. Where 17 of our saddles' energies from the gas were set against experiments, mostly for small molecules on silicon and metals, r²SCAN+rVV10 was off by 0.38 eV on average (70% of their mean size), and too low in 16. On the same structures the error was 0.30 eV (55%) in rev-vdW-DF2, 0.28 eV (51%) in RPBE. RPBE has no dispersion term, so can put a state that dispersion binds, as it does a large adsorbed molecule, far too high. The methods' agreement is therefore also counted without it. A value “on a cluster” is a hybrid's on the slab, corrected to the named method on a cluster that is cut from it, and so isn't independent of that hybrid's."], "members": [{"member": "strained by −3.0% in its plane", "r²SCAN+rVV10": 2.07, "CCSD(T) on a cluster": 2.39, "HSE06-D3(BJ)": 2.1, "rev-vdW-DF2": 2.0, "RPBE": 2.18, "ωB97M-V": 2.33}, {"member": "strained by −1.5% in its plane", "r²SCAN+rVV10": 2.02, "CCSD(T) on a cluster": 2.2, "HSE06-D3(BJ)": 2.0, "rev-vdW-DF2": 1.97, "RPBE": 2.41, "ωB97M-V": 2.12}, {"member": "none", "r²SCAN+rVV10": 1.96, "CCSD(T) on a cluster": 2.12, "HSE06-D3(BJ)": 1.94, "rev-vdW-DF2": 1.9, "RPBE": 2.34, "ωB97M-V": 2.04}, {"member": "strained by +1.5% in its plane", "r²SCAN+rVV10": 1.9, "CCSD(T) on a cluster": 2.06, "HSE06-D3(BJ)": 1.88, "rev-vdW-DF2": 1.84, "RPBE": 2.28, "ωB97M-V": 1.98}, {"member": "strained by +3.0% in its plane", "r²SCAN+rVV10": 1.84, "CCSD(T) on a cluster": 2.0, "HSE06-D3(BJ)": 1.83, "rev-vdW-DF2": 1.79, "RPBE": 2.22, "ωB97M-V": 1.92}], "agreement": {"margin": 0.03, "all methods but CCSD(T) on a cluster and RPBE": {"on_each_member's_sign": {"agree": 5, "disagree": 0}, "on_each_pair's_order": {"agree": 9, "disagree": 0, "too_close_to_tell": 1}}, "all methods": {"on_each_member's_sign": {"agree": 5, "disagree": 0}, "on_each_pair's_order": {"agree": 6, "disagree": 4}}, "HSE06-D3(BJ) against r²SCAN+rVV10": {"on_each_member's_sign": {"agree": 5, "disagree": 0}, "on_each_pair's_order": {"agree": 10, "disagree": 0}, "mean_difference": -0.008, "mean_absolute_difference_as_percent_of_the_mean_size": 1.0, "mean_absolute_difference_in_changes_between_members_as_percent_of_their_mean_size": 19.0}, "rev-vdW-DF2 against r²SCAN+rVV10": {"on_each_member's_sign": {"agree": 5, "disagree": 0}, "on_each_pair's_order": {"agree": 9, "disagree": 0, "too_close_to_tell": 1}, "mean_difference": -0.058, "mean_absolute_difference_as_percent_of_the_mean_size": 3.0, "mean_absolute_difference_in_changes_between_members_as_percent_of_their_mean_size": 8.6}, "ωB97M-V against r²SCAN+rVV10": {"on_each_member's_sign": {"agree": 5, "disagree": 0}, "on_each_pair's_order": {"agree": 10, "disagree": 0}, "mean_difference": 0.12, "mean_absolute_difference_as_percent_of_the_mean_size": 6.1, "mean_absolute_difference_in_changes_between_members_as_percent_of_their_mean_size": 65.5}, "CCSD(T) on a cluster against r²SCAN+rVV10": {"on_each_member's_sign": {"agree": 5, "disagree": 0}, "on_each_pair's_order": {"agree": 10, "disagree": 0}, "mean_difference": 0.196, "mean_absolute_difference_as_percent_of_the_mean_size": 10.0, "mean_absolute_difference_in_changes_between_members_as_percent_of_their_mean_size": 58.6}, "RPBE against r²SCAN+rVV10": {"on_each_member's_sign": {"agree": 5, "disagree": 0}, "on_each_pair's_order": {"agree": 6, "disagree": 4}, "mean_difference": 0.328, "mean_absolute_difference_as_percent_of_the_mean_size": 16.8, "mean_absolute_difference_in_changes_between_members_as_percent_of_their_mean_size": 96.6}}}, {"quantity": "the adsorption energy, in eV", "methods_and_checks": ["Plane-wave PAW DFT on slabs in the DFT code, with no zero-point terms. A learned potential proposed the structures, r²SCAN+rVV10 converged them, and any other method is a single point on those. This sort of step hasn't been checked against measurements. Where 17 of our saddles' energies from the gas were set against experiments, mostly for small molecules on silicon and metals, r²SCAN+rVV10 was off by 0.38 eV on average (70% of their mean size), and too low in 16. On the same structures the error was 0.30 eV (55%) in rev-vdW-DF2, 0.28 eV (51%) in RPBE. RPBE has no dispersion term, so can put a state that dispersion binds, as it does a large adsorbed molecule, far too high. The methods' agreement is therefore also counted without it. A value “on a cluster” is a hybrid's on the slab, corrected to the named method on a cluster that is cut from it, and so isn't independent of that hybrid's."], "members": [{"member": "strained by −3.0% in its plane", "r²SCAN+rVV10": -0.03, "CCSD(T) on a cluster": -0.04, "HSE06-D3(BJ)": -0.04, "rev-vdW-DF2": -0.04, "RPBE": 0.0, "ωB97M-V": -0.04}, {"member": "strained by −1.5% in its plane", "r²SCAN+rVV10": -0.03, "CCSD(T) on a cluster": -0.04, "HSE06-D3(BJ)": -0.05, "rev-vdW-DF2": -0.04, "RPBE": 0.02, "ωB97M-V": -0.04}, {"member": "none", "r²SCAN+rVV10": -0.03, "CCSD(T) on a cluster": -0.04, "HSE06-D3(BJ)": -0.05, "rev-vdW-DF2": -0.04, "RPBE": 0.01, "ωB97M-V": -0.04}, {"member": "strained by +1.5% in its plane", "r²SCAN+rVV10": -0.03, "CCSD(T) on a cluster": -0.04, "HSE06-D3(BJ)": -0.05, "rev-vdW-DF2": -0.04, "RPBE": 0.01, "ωB97M-V": -0.04}, {"member": "strained by +3.0% in its plane", "r²SCAN+rVV10": -0.03, "CCSD(T) on a cluster": -0.04, "HSE06-D3(BJ)": -0.05, "rev-vdW-DF2": -0.04, "RPBE": 0.01, "ωB97M-V": -0.04}], "agreement": {"margin": 0.03, "all methods but CCSD(T) on a cluster and RPBE": {"on_each_member's_sign": {"agree": 0, "disagree": 0, "too_close_to_tell": 5}, "on_each_pair's_order": {"agree": 0, "disagree": 0, "too_close_to_tell": 10}}, "all methods": {"on_each_member's_sign": {"agree": 0, "disagree": 0, "too_close_to_tell": 5}, "on_each_pair's_order": {"agree": 0, "disagree": 0, "too_close_to_tell": 10}}, "HSE06-D3(BJ) against r²SCAN+rVV10": {"on_each_member's_sign": {"agree": 0, "disagree": 0, "too_close_to_tell": 5}, "on_each_pair's_order": {"agree": 0, "disagree": 0, "too_close_to_tell": 10}, "mean_difference": -0.018, "mean_absolute_difference_as_percent_of_the_mean_size": null, "mean_absolute_difference_in_changes_between_members_as_percent_of_their_mean_size": null}, "rev-vdW-DF2 against r²SCAN+rVV10": {"on_each_member's_sign": {"agree": 0, "disagree": 0, "too_close_to_tell": 5}, "on_each_pair's_order": {"agree": 0, "disagree": 0, "too_close_to_tell": 10}, "mean_difference": -0.01, "mean_absolute_difference_as_percent_of_the_mean_size": null, "mean_absolute_difference_in_changes_between_members_as_percent_of_their_mean_size": null}, "ωB97M-V against r²SCAN+rVV10": {"on_each_member's_sign": {"agree": 0, "disagree": 0, "too_close_to_tell": 5}, "on_each_pair's_order": {"agree": 0, "disagree": 0, "too_close_to_tell": 10}, "mean_difference": -0.01, "mean_absolute_difference_as_percent_of_the_mean_size": null, "mean_absolute_difference_in_changes_between_members_as_percent_of_their_mean_size": null}, "CCSD(T) on a cluster against r²SCAN+rVV10": {"on_each_member's_sign": {"agree": 0, "disagree": 0, "too_close_to_tell": 5}, "on_each_pair's_order": {"agree": 0, "disagree": 0, "too_close_to_tell": 10}, "mean_difference": -0.01, "mean_absolute_difference_as_percent_of_the_mean_size": null, "mean_absolute_difference_in_changes_between_members_as_percent_of_their_mean_size": null}, "RPBE against r²SCAN+rVV10": {"on_each_member's_sign": {"agree": 0, "disagree": 0, "too_close_to_tell": 5}, "on_each_pair's_order": {"agree": 0, "disagree": 0, "too_close_to_tell": 10}, "mean_difference": 0.04, "mean_absolute_difference_as_percent_of_the_mean_size": null, "mean_absolute_difference_in_changes_between_members_as_percent_of_their_mean_size": null}}}, {"quantity": "the reaction energy, in eV", "methods_and_checks": ["Plane-wave PAW DFT on slabs in the DFT code, with no zero-point terms. A learned potential proposed the structures, r²SCAN+rVV10 converged them, and any other method is a single point on those. This sort of step hasn't been checked against measurements. Where 17 of our saddles' energies from the gas were set against experiments, mostly for small molecules on silicon and metals, r²SCAN+rVV10 was off by 0.38 eV on average (70% of their mean size), and too low in 16. On the same structures the error was 0.30 eV (55%) in rev-vdW-DF2, 0.28 eV (51%) in RPBE. RPBE has no dispersion term, so can put a state that dispersion binds, as it does a large adsorbed molecule, far too high. The methods' agreement is therefore also counted without it. A value “on a cluster” is a hybrid's on the slab, corrected to the named method on a cluster that is cut from it, and so isn't independent of that hybrid's."], "members": [{"member": "strained by −3.0% in its plane", "r²SCAN+rVV10": 0.74, "CCSD(T) on a cluster": 0.67, "HSE06-D3(BJ)": 0.72, "rev-vdW-DF2": 0.73, "RPBE": 0.42, "ωB97M-V": 0.7}, {"member": "strained by −1.5% in its plane", "r²SCAN+rVV10": 0.76, "CCSD(T) on a cluster": 0.69, "HSE06-D3(BJ)": 0.73, "rev-vdW-DF2": 0.75, "RPBE": 0.46, "ωB97M-V": 0.71}, {"member": "none", "r²SCAN+rVV10": 0.78, "CCSD(T) on a cluster": 0.7, "HSE06-D3(BJ)": 0.75, "rev-vdW-DF2": 0.77, "RPBE": 0.49, "ωB97M-V": 0.73}, {"member": "strained by +1.5% in its plane", "r²SCAN+rVV10": 0.79, "CCSD(T) on a cluster": 0.71, "HSE06-D3(BJ)": 0.76, "rev-vdW-DF2": 0.78, "RPBE": 0.52, "ωB97M-V": 0.73}, {"member": "strained by +3.0% in its plane", "r²SCAN+rVV10": 0.79, "CCSD(T) on a cluster": 0.71, "HSE06-D3(BJ)": 0.76, "rev-vdW-DF2": 0.79, "RPBE": 0.53, "ωB97M-V": 0.74}], "agreement": {"margin": 0.03, "all methods but CCSD(T) on a cluster and RPBE": {"on_each_member's_sign": {"agree": 5, "disagree": 0}, "on_each_pair's_order": {"agree": 1, "disagree": 0, "too_close_to_tell": 9}}, "all methods": {"on_each_member's_sign": {"agree": 5, "disagree": 0}, "on_each_pair's_order": {"agree": 1, "disagree": 0, "too_close_to_tell": 9}}, "HSE06-D3(BJ) against r²SCAN+rVV10": {"on_each_member's_sign": {"agree": 5, "disagree": 0}, "on_each_pair's_order": {"agree": 2, "disagree": 0, "too_close_to_tell": 8}, "mean_difference": -0.028, "mean_absolute_difference_as_percent_of_the_mean_size": 3.6, "mean_absolute_difference_in_changes_between_members_as_percent_of_their_mean_size": null}, "rev-vdW-DF2 against r²SCAN+rVV10": {"on_each_member's_sign": {"agree": 5, "disagree": 0}, "on_each_pair's_order": {"agree": 3, "disagree": 0, "too_close_to_tell": 7}, "mean_difference": -0.008, "mean_absolute_difference_as_percent_of_the_mean_size": 1.0, "mean_absolute_difference_in_changes_between_members_as_percent_of_their_mean_size": null}, "ωB97M-V against r²SCAN+rVV10": {"on_each_member's_sign": {"agree": 5, "disagree": 0}, "on_each_pair's_order": {"agree": 1, "disagree": 0, "too_close_to_tell": 9}, "mean_difference": -0.05, "mean_absolute_difference_as_percent_of_the_mean_size": 6.5, "mean_absolute_difference_in_changes_between_members_as_percent_of_their_mean_size": null}, "CCSD(T) on a cluster against r²SCAN+rVV10": {"on_each_member's_sign": {"agree": 5, "disagree": 0}, "on_each_pair's_order": {"agree": 2, "disagree": 0, "too_close_to_tell": 8}, "mean_difference": -0.076, "mean_absolute_difference_as_percent_of_the_mean_size": 9.8, "mean_absolute_difference_in_changes_between_members_as_percent_of_their_mean_size": null}, "RPBE against r²SCAN+rVV10": {"on_each_member's_sign": {"agree": 5, "disagree": 0}, "on_each_pair's_order": {"agree": 3, "disagree": 0, "too_close_to_tell": 7}, "mean_difference": -0.288, "mean_absolute_difference_as_percent_of_the_mean_size": 37.3, "mean_absolute_difference_in_changes_between_members_as_percent_of_their_mean_size": null}}}]}